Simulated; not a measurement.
{"formula": "AuGe2", "space_group": "Pnnm", "property": "electric field gradients and quadrupole couplings", "method": {"name": "r²SCAN", "program": "dft", "known_error": "These runs use's own PAW data, which differ from the ground state's."}, "notes": ["The gradients are for atoms at rest. Vzz is the tensor's principal value of largest size. A coupling is the size of eQVzz/h, for the isotope's tabulated quadrupole moment Q (Stone, IAEA, INDC(NDS)-0833, 2021).", "Spin–orbit coupling is left out, which can move the gradients at and beside Au. In our tests it moved some heavy elements' by next to nothing, and Bi's in Bi₂Se₃ by over half."], "caution": "Some of these results are doubtful; see the notes after them.", "structure": {"cell": {"a": 5.201, "b": 6.435, "c": 3.563}, "sites": [["Au", "2a", 0, 0, 0], ["Ge", "4g", 0.1763, 0.3696, 0]], "relaxed_in": "r²SCAN", "starting_structure": "a calculated one from the Alexandria database"}, "values": {"sites": {"Au": {"Vzz_1e21_V_per_m2": 20.4, "asymmetry": 0.56, "Vzz_axis": "along c", "isotope": "197Au", "quadrupole_coupling_size_MHz": 269, "highest_NQR_line_MHz": 142}, "Ge": {"Vzz_1e21_V_per_m2": 8.37, "asymmetry": 0.78, "isotope": "73Ge", "quadrupole_coupling_size_MHz": 39.7, "highest_NQR_line_MHz": 6.28}}}, "ground_state": {"method": "r²SCAN", "program": "dft", "energy_above_hull_meV_per_atom": 83, "magnetic_order": "none"}, "notes_on_the_results": {"notes": ["By Löwdin's projections in the DFT code, Au's d orbitals hold 9.43 electrons, and dxy + dx²−y² − (dxz + dyz)/2 − dz² is −0.03, with z along the axis of Vzz. These counts move charge from anions to cations, so they compare only between sites with like neighbours, and to about 0.03 electron. A positive imbalance makes Vzz more positive, but uneven p orbitals, which aren't counted, often outweigh it.", "The gradient at Au is less sure than the known error says. Those of linear gold(I) were 11 to 38% too small, and those of square-planar gold(III) up to 1.9 mm/s off, most of all where the measured one is near zero.", "At Ge, a coarser mesh of k-points may change the gradient by up to a quarter, or by 0.04 × 10²¹ V/m² where it is small."]}, "run_times": {"this_property": ["r²SCAN single point with electric field gradients (6 atoms, 3,168 k-points): 3.2 min on 4 vCPUs (Intel Xeon).", "r²SCAN single point with electric field gradients on a coarser k-mesh as a check (6 atoms, 1,512 k-points): 33 s on 4 vCPUs (Intel Xeon).", "r²SCAN single point (6 atoms, 756 k-points): 22 s on 4 vCPUs (AMD EPYC).", "Together these used 16 vCPU-minutes."]}}